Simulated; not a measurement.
{"formula": "TiGeTe3", "space_group": "Pnma", "property": "plasma frequency and Fermi velocity", "method": {"name": "r²SCAN+rVV10", "program": "The DFT code and BoltzTraP2 26.3.1", "known_error": "In our tests on 28 metals, its plasma frequencies missed the measured ones by 13% in the median and were mostly too high, most of all in the magnets Fe and FeSn, at 1.7 and 2.6 times the measured."}, "notes": ["BoltzTraP2 interpolated the bands from 1155 irreducible k-points. The sums over the Fermi surface are at 300 K, without spin–orbit coupling. The plasma frequency is Drude's, unscreened. All electrons are taken to have one mean free path λ, which isn't calculated. Correlations that make electrons heavier are left out.", "The remaining notes are on the crystal's structure and ground state.", "The ground state's band edges weren't searched for again with spin–orbit coupling, so its gap with that may be too wide. The ground state's two gaps alone don't show whether spin–orbit coupling has inverted the bands."], "caution": "Some of these results are doubtful; see the notes after them.", "structure": {"cell": {"a": 10.02, "b": 3.909, "c": 14.886}, "sites": [["Ti", "4c", 0.1517, 0.25, 0.0414], ["Ge", "4c", 0.0667, 0.25, 0.6421], ["Te", "4c", 0.0112, 0.25, 0.8841], ["Te", "4c", 0.1762, 0.25, 0.4733], ["Te", "4c", 0.2735, 0.25, 0.2099]], "relaxed_in": "r²SCAN+rVV10", "starting_structure": "a calculated one from the Alexandria database"}, "values": {"plasma_frequency_eV": 0.31, "rms_fermi_velocity_1e5_m_per_s": 1.57, "resistivity_times_mean_free_path_1e-16_ohm_m2": 931, "lowest_plasma_frequency_eV": 0.17, "highest_plasma_frequency_eV": 0.46, "resistivity_times_mean_free_path_along_best_axis_1e-16_ohm_m2": 495, "resistivity_times_mean_free_path_along_worst_axis_1e-16_ohm_m2": null}, "ground_state": {"method": "r²SCAN+rVV10", "program": "dft", "energy_above_hull_meV_per_atom": 45, "magnetic_order": "none"}, "notes_on_the_results": {"notes": ["The plasma frequency is 0.46 eV along b, 0.21 along a and 0.17 along c, with a root mean square of 0.31. On their own k-mesh, these sums have 0.043 states per eV and atom at the Fermi level.", "The resistivity times λ is 495 × 10⁻¹⁶ Ω m² along b, 1400 along a and 2000 along c, with a harmonic mean of 931. A product of over 999 isn't given as a value, since it is only rough, and the k-mesh's noise can make it far too low.", "A plasma frequency under 0.2 eV may be mostly the k-mesh's noise.", "In this method it has few carriers, whose number rests on a slight overlap of the bands, so these figures are only rough.", "The remaining notes are on the crystal's structure and ground state.", "The ground state's bands, in r²SCAN+rVV10, touch or overlap only slightly, and that functional can close a real gap."]}, "run_times": {"this_property": ["r²SCAN+rVV10 single point with band energies, 10 runs (20 atoms, 48 k-points): from 30 s (bands at 36 k-points) to 2.9 min (bands at 577 k-points) on 16 vCPUs (Intel Xeon), summing to 16 min.", "BoltzTraP2, band interpolation and Boltzmann transport, 5 runs (20 atoms, 8 bands): from 2 s (36 irreducible k-points) to 9 s (1,155 irreducible k-points) on 4 vCPUs (AMD EPYC), summing to 18 s.", "Together these used 4.3 vCPU-hours."]}}